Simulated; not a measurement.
{"material": "TiCr₂ on diamond(111)", "family": "contacts to diamond", "design": {"semiconductor": "diamond", "face": "(111)", "contact": "TiCr2", "termination": null}, "name": "TiCr₂ on diamond(111)", "semiconductor": "diamond", "semiconductor_face": "(111)", "contact": "TiCr2", "contact_structure": "relaxed from COD 1525361", "contact_space_group": "P6_3/mmc", "spin": "none, so any magnetic order is left out", "terminating_element": null, "segregated_element": null, "method": "Periodic cells of alternating semiconductor and contact, each with two interfaces and its own orientation of the contact, which takes the strain. The learned potential PET-MAD chose each cell's endings and arrangement. Our DFT code then relaxed all but the semiconductor's middle in r²SCAN (PAW, 480 eV). A barrier joins r²SCAN's Fermi level to the bulk's HSE06 band edges through the electrostatic potential in that middle, with spin–orbit coupling in the valence edge. It and the interface energy are means of the cell's two interfaces. The interface energy is against the bulk semiconductor and the strained contact, whose strain energy is the learned potential's, at the chemical potentials given, which are in the middle of any range that is left free, and against the pure element for any added atoms. That with no reservoir has each cell at the potentials that favour it least, of those that the two crystals allow. A relaxation has settled once its forces are under 0.12 eV/Å and the next step promises under 0.03 eV, or once they are under 0.35 eV/Å and two steps have gained under 0.03 eV.", "check_against_measurements": {"summary": "This method failed its comparison with measurements on such contacts. Against published hole barriers of 38 contacts on bare or terminated diamond, it was 0.62 eV off (root mean square), and 0.31 eV too high on average. The difference between two contacts or terminations was 0.66 eV off, which ties with the 0.67 eV of predicting none. Compounds and interface energies are unchecked. That comparison came before terminated faces were made to keep their order, and a rerun of most of those cases was no better. The calculated gap is 5.30 eV, against a measured 5.47 (as quoted by Baumann and Nemanich, Journal of Applied Physics 83, 2072, 1998). So these values are this method's, and aren't known to be a real contact's.", "properties": {}}, "notes": ["with one cell, the barrier is that of the arrangement found, and another search could give a different one", "every interface is clean and at 0 K; the search lets the outer 3 to 4 Å of each crystal mix, which for a reactive metal can take up most or all of the contact, as that may be only 11 Å thick", "the search is short and can miss the lowest arrangement, and the barriers have no image lowering or band bending", "the k-mesh is shifted to leave out the zone's centre, so states at a band's very edge aren't sampled; a negative barrier means that the Fermi level lies in the band, and its size is rough", "VASP supplied the band edges' small steps from the k-mesh to the true extrema, and the spin–orbit shift"], "electron_barrier_eV": 3.98, "hole_barrier_eV": 1.31, "hse06_band_gap_eV": 5.3, "interface_energy_J_per_m2": 2.31, "interface_energy_with_no_reservoir_J_per_m2": 2.37, "values_are": "means over the cells", "cells_without_a_result": 0, "barrier_standard_error_eV": 0.14, "barrier_standard_error_is": "from the 0.14 eV by which such a contact's cells usually scatter", "chemical_potentials_against_the_elements_eV": {"C": 0.0, "Ti": -0.12, "Cr": -0.06}, "cells": [{"contact_face": "(0001)", "contact_strains_percent": [3.7, 3.7], "area_angstrom2": 22.0, "formula": "C72Cr17Ti10", "electron_barrier_eV": 3.98, "hole_barrier_eV": 1.31, "interface_energy_J_per_m2": 2.31, "k_mesh": [6, 6, 1], "largest_force_eV_per_angstrom": 0.248, "relaxation_settled": true, "thickest_mixed_layer_angstrom": 0.0, "contact_atoms": 27, "contact_atoms_over_3.6_angstrom_from_the_semiconductors": 21, "structure_from_the_learned_potential": {"lattice_angstrom": [[5.035, 0.0, 0.0], [-2.518, 4.361, 0.0], [-1.261, 0.715, 35.788]], "species": ["Cr", "Cr", "Cr", "Ti", "Cr", "Ti", "C", "C", "C", "C", "C", "C", "C", "C", "C", "C", "C", "C", "C", "C", "C", "C", "C", "C", "C", "C", "C", "C", "C", "C", "C", "C", "C", "C", "C", "C", "C", "C", "C", "C", "C", "C", "C", "C", "C", "C", "C", "C", "C", "C", "C", "C", "C", "C", "C", "C", "C", "C", "C", "C", "C", "C", "C", "C", "C", "C", "C", "C", "C", "C", "C", "C", "C", "C", "C", "C", "C", "C", "Ti", "Cr", "Ti", "Cr", "Cr", "Cr", "Ti", "Cr", "Ti", "Cr", "Cr", "Cr", "Ti", "Cr", "Ti", "Cr", "Cr", "Cr", "Ti", "Cr", "Ti"], "cartesian_positions_angstrom": [[2.519, 2.921, -12.254], [3.788, 0.724, -12.254], [1.248, 0.723, -12.255], [0.005, 2.91, -10.846], [2.521, 1.458, -10.162], [0.007, 0.005, -10.038], [0.003, 2.908, -8.519], [3.761, 0.74, -8.46], [2.523, 2.884, -8.461], [1.281, 0.74, -8.456], [-1.239, 3.625, -7.998], [0.003, 1.474, -7.997], [1.25, 3.624, -8.0], [2.522, 1.454, -7.971], [1.261, 3.64, -6.419], [-1.256, 3.644, -6.419], [0.004, 1.46, -6.42], [2.52, 1.456, -6.407], [0.001, 0.008, -5.914], [-1.256, 2.19, -5.915], [2.52, 0.003, -5.904], [1.258, 2.186, -5.913], [0.004, 0.002, -4.368], [2.521, 0.004, -4.361], [-1.257, 2.185, -4.369], [1.26, 2.185, -4.369], [1.261, 0.732, -3.852], [0.0, 2.908, -3.855], [3.781, 0.733, -3.856], [2.52, 2.908, -3.857], [1.259, 0.727, -2.313], [0.0, 2.907, -2.313], [3.777, 0.727, -2.313], [2.518, 2.907, -2.313], [2.518, 1.454, -1.799], [1.259, 3.634, -1.799], [0.0, 1.454, -1.799], [-1.259, 3.634, -1.799], [2.518, 1.454, -0.257], [1.259, 3.634, -0.257], [0.0, 1.454, -0.257], [-1.259, 3.634, -0.257], [-1.259, 2.18, 0.257], [-2.518, 4.361, 0.257], [1.259, 2.18, 0.257], [0.0, 4.361, 0.257], [-1.259, 2.18, 1.799], [-2.518, 4.361, 1.799], [1.259, 2.18, 1.799], [0.0, 4.361, 1.799], [0.0, 2.907, 2.313], [1.259, 0.727, 2.313], [2.518, 2.907, 2.313], [3.777, 0.727, 2.313], [0.002, 2.91, 3.855], [1.26, 0.727, 3.854], [2.521, 2.906, 3.856], [3.78, 0.729, 3.855], [1.263, 3.636, 4.364], [2.52, 1.453, 4.367], [0.003, 1.456, 4.368], [-1.257, 3.635, 4.368], [1.259, 3.635, 5.909], [2.521, 1.45, 5.911], [0.0, 1.452, 5.912], [-1.257, 3.632, 5.912], [1.261, 2.18, 6.404], [0.003, -0.002, 6.418], [-0.001, 4.358, 6.418], [-1.258, 2.18, 6.42], [1.257, 2.18, 7.97], [-0.017, 0.01, 7.998], [2.534, 0.008, 7.995], [-1.261, 2.161, 7.998], [2.496, 2.895, 8.457], [1.26, 0.748, 8.455], [0.017, 2.896, 8.454], [3.774, 0.724, 8.514], [-1.26, 3.637, 10.042], [1.258, 2.184, 10.158], [3.774, 0.726, 10.841], [2.529, 2.909, 12.256], [-0.011, 2.908, 12.257], [1.257, 0.709, 12.257], [3.779, 0.72, 13.664], [1.258, 2.173, 14.098], [-1.259, 3.626, 14.569], [-0.024, 1.433, 16.003], [2.539, 1.434, 16.005], [1.258, 3.649, 16.005], [-1.258, 3.626, 17.454], [1.257, 2.172, 17.895], [3.776, 0.718, 18.336], [1.256, 0.692, 19.786], [-0.023, 2.911, 19.786], [2.537, 2.911, 19.787], [3.777, 0.717, 21.22], [1.257, 2.171, 21.689], [-1.26, 3.625, 22.125]]}, "structure_relaxed_in_r2scan": {"lattice_angstrom": [[5.035, 0.0, 0.0], [-2.518, 4.361, 0.0], [-1.301, 0.746, 35.641]], "species": ["Cr", "Cr", "Cr", "Ti", "Cr", "Ti", "C", "C", "C", "C", "C", "C", "C", "C", "C", "C", "C", "C", "C", "C", "C", "C", "C", "C", "C", "C", "C", "C", "C", "C", "C", "C", "C", "C", "C", "C", "C", "C", "C", "C", "C", "C", "C", "C", "C", "C", "C", "C", "C", "C", "C", "C", "C", "C", "C", "C", "C", "C", "C", "C", "C", "C", "C", "C", "C", "C", "C", "C", "C", "C", "C", "C", "C", "C", "C", "C", "C", "C", "Ti", "Cr", "Ti", "Cr", "Cr", "Cr", "Ti", "Cr", "Ti", "Cr", "Cr", "Cr", "Ti", "Cr", "Ti", "Cr", "Cr", "Cr", "Ti", "Cr", "Ti"], "cartesian_positions_angstrom": [[2.542, 2.902, -12.185], [3.807, 0.708, -12.185], [1.274, 0.705, -12.185], [0.016, 2.895, -10.83], [2.524, 1.446, -10.231], [0.008, -0.009, -10.034], [0.002, 2.902, -8.514], [3.762, 0.73, -8.467], [2.519, 2.882, -8.465], [1.276, 0.735, -8.465], [-1.238, 3.621, -7.999], [-0.001, 1.47, -7.999], [1.242, 3.618, -7.997], [2.52, 1.448, -7.97], [1.266, 3.636, -6.422], [-1.253, 3.641, -6.422], [0.004, 1.457, -6.424], [2.525, 1.461, -6.409], [0.005, 0.004, -5.915], [-1.253, 2.187, -5.914], [2.525, 0.007, -5.918], [1.263, 2.183, -5.913], [0.006, -0.0, -4.366], [2.522, -0.0, -4.37], [-1.256, 2.182, -4.366], [1.258, 2.182, -4.366], [1.266, 0.728, -3.856], [0.002, 2.91, -3.856], [3.779, 0.726, -3.857], [2.518, 2.905, -3.855], [1.259, 0.727, -2.313], [0.0, 2.907, -2.313], [3.777, 0.727, -2.313], [2.518, 2.907, -2.313], [2.518, 1.454, -1.799], [1.259, 3.634, -1.799], [0.0, 1.454, -1.799], [-1.259, 3.634, -1.799], [2.518, 1.454, -0.257], [1.259, 3.634, -0.257], [0.0, 1.454, -0.257], [-1.259, 3.634, -0.257], [-1.259, 2.18, 0.257], [-2.518, 4.361, 0.257], [1.259, 2.18, 0.257], [0.0, 4.361, 0.257], [-1.259, 2.18, 1.799], [-2.518, 4.361, 1.799], [1.259, 2.18, 1.799], [0.0, 4.361, 1.799], [0.0, 2.907, 2.313], [1.259, 0.727, 2.313], [2.518, 2.907, 2.313], [3.777, 0.727, 2.313], [-0.003, 2.903, 3.857], [1.253, 0.726, 3.857], [2.511, 2.905, 3.857], [3.77, 0.724, 3.857], [1.254, 3.633, 4.369], [2.512, 1.452, 4.367], [-0.007, 1.449, 4.369], [-1.264, 3.631, 4.364], [1.258, 3.634, 5.916], [2.512, 1.45, 5.915], [-0.008, 1.453, 5.917], [-1.264, 3.634, 5.912], [1.254, 2.179, 6.409], [-0.001, -0.001, 6.425], [-0.003, 4.357, 6.42], [-1.267, 2.182, 6.422], [1.26, 2.183, 7.97], [-0.016, 0.014, 8.001], [2.538, 0.01, 7.996], [-1.259, 2.162, 7.998], [2.5, 2.9, 8.464], [1.263, 0.749, 8.465], [0.017, 2.898, 8.466], [3.777, 0.729, 8.514], [-1.264, 3.638, 10.033], [1.256, 2.182, 10.234], [3.766, 0.732, 10.83], [2.51, 2.92, 12.185], [-0.023, 2.918, 12.184], [1.242, 0.723, 12.186], [3.758, 0.734, 13.619], [1.241, 2.187, 14.062], [-1.276, 3.64, 14.519], [-0.035, 1.446, 15.94], [2.52, 1.448, 15.943], [1.244, 3.661, 15.939], [-1.276, 3.638, 17.373], [1.242, 2.184, 17.822], [3.761, 0.73, 18.27], [1.24, 0.708, 19.704], [-0.035, 2.921, 19.7], [2.519, 2.923, 19.704], [3.76, 0.73, 21.125], [1.243, 2.183, 21.582], [-1.274, 3.636, 22.024]]}}], "notes_on_the_results": {"notes": ["the search could add or remove atoms at the chemical potentials given, as if from a reservoir, and the interface energy includes what that gained; had the two crystals been their only source, with pure elements left over, the same cells would give 2.37 J/m², or less if those elements reacted in turn"]}, "run_times": ["structure search with the learned potential PET-MAD (99 atoms): 1,037 s on 16 vCPUs (AMD EPYC).", "r²SCAN relaxation in our DFT code (99 atoms): 572 s on 16 vCPUs (Intel Xeon).", "r²SCAN single point in our DFT code (99 atoms): 257 s on 16 vCPUs (AMD EPYC)."]}